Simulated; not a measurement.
{"formula": "YNi2Sb", "space_group": "P6_3/mmc", "property": "optical response and colour of a metal", "method": {"name": "r²SCAN", "program": "dft", "known_error": "In our tests on 21 metals, its reflectance near 633 nm missed the measured one by 4 percentage points in the median, but by 19 to 28 in copper, TiN and AuAl₂, and in an earlier test by 38 in VN."}, "notes": ["The spectrum is that of independent particles, without local fields or spin–orbit coupling. The free electrons' damping isn't calculated, but taken as 0.1 eV. The transitions between bands are smeared by 0.1 eV, and their lifetimes, which would smooth peaks and dips, are left out.", "A reflectance is a flat surface's at normal incidence, and the colour is that of its mirror reflection in daylight. They and ε are means over polarisations. The film is free-standing and has that mean ε, and the sunlight is AM1.5G. The sphere is far smaller than the wavelength, and a value for a range is a mean over photon energy.", "These are the figures of the magnetic order that is given, and can change much with that order. The plasma energy and colour can be far off if the moments are false.", "The lowest plasmon is taken as the first energy at which ε₁ rises through zero with an ε₂ under 2, or under 5 if that zero is sharp. The strongest peak of energy loss can lie far higher. Over 8 eV ε₁ often grazes zero, so the plasmon can be many eV wide, and another zero could have counted. Its energy hasn't been tested against measurement."], "caution": "The crystal's structure or ground state is in some doubt; see the notes after the results.", "structure": {"cell": {"a": 4.272, "c": 8.833}, "sites": [["Y", "2c", "1/3", "2/3", 0.25], ["Ni", "4f", "1/3", "2/3", 0.5819], ["Sb", "2a", 0, 0, 0]], "relaxed_in": "r²SCAN", "starting_structure": "a calculated one from the Alexandria database"}, "values": {"unscreened_plasma_energy_of_free_electrons_eV": 4.08, "least_unscreened_plasma_energy_over_polarisations_eV": 3.12, "polarisation_of_plasmon_and_onset": "across c", "lowest_plasmon_eV": 14.51, "interband_onset_eV": null, "reflectance_percent": {"450 nm": 38, "550 nm": 38, "633 nm": 41, "650 nm": 42}, "permittivity_at_633_nm": {"ε1": 2.2, "ε2": 11}, "interband_ε2": {"0.5 eV": 43, "0.75 eV": 32, "1 eV": 30, "1.25 eV": 19, "1.5 eV": 12, "2 eV": 10, "3 eV": 9.8, "5 eV": 9.1}, "colour_CIELAB": {"L*": 69, "a*": 1, "b*": 1, "C*": 1}, "sunlight_absorbed_by_an_opaque_piece_percent": 49, "daylight_through_a_10_nm_film_percent": 39, "width_of_hyperbolic_range_eV": 0.0, "absorption_of_a_small_sphere_in_water_um2_per_um3": {"400 to 700 nm": 18, "700 to 1350 nm": 8.8}, "mean_interband_ε2_from_800_to_2500_nm": 26}, "ground_state": {"method": "r²SCAN", "program": "dft", "energy_above_hull_meV_per_atom": 137, "magnetic_order": "ferromagnetic"}, "notes_on_the_results": {"notes": ["The free electrons' plasma energy is 4.08 eV (4.5 across c and 3.1 along c). The plasmon is given for light polarised across c, where the crystal conducts best. That polarisation's ε₁ first rises through zero at 1.96 eV, but with an ε₂ of 11 that is too damped to count as a plasmon. The lowest zero that is sharp, or has little loss, is the plasmon at 14.51 eV.", "For light polarised across c, the ε₂ of the transitions between bands is already over 1 at 0.3 eV, the lowest energy that is looked at, so no onset is given. A clear window, in which it stays under 1 just above the plasmon, is looked for only where the plasmon lies under 5 eV.", "At 633 nm, depending on the polarisation, it reflects 43% across c and 38% along c, a contrast of 5 points.", "The absorption of a small sphere of it in water has no strong, clear peak between 0.5 and 5 eV, but rises to 45 μm² per μm³ by 5 eV. The sphere's plasmon needs ε₁ near −3.5 and a small ε₂.", "From 5.66 eV to 7.16 eV, ε₁ is negative for one polarisation and positive for another, and that is the widest of several such stretches. But to count as hyperbolic it has to be larger in size than ε₂ in both, and no such range is 0.05 eV wide. Within that stretch it comes nearest at 6.56 eV, where ε is −3.6 + 7.4i across c and 1.4 + 6.9i along c.", "The remaining notes are on the crystal's structure and ground state.", "DFT often gives a metal weak moments that the real one lacks, so this one's may not be real."]}, "run_times": {"this_property": ["r²SCAN single point with independent-particle optics (8 atoms, 864 k-points, 136 bands, k·p interpolation between the k-points, spin-polarised): 3.5 min on 4 vCPUs (Intel Xeon)."]}}